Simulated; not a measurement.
{"formula": "Li2WO3(TeO3)", "space_group": "P2_1/c", "property": "a calculation that gave no result", "of": "the paramagnet's gap, local moments and mass enhancement, from its d electrons' repulsion", "method": {"name": "DFT+DMFT, starting from the crystal as relaxed in r²SCAN", "program": "Quantum ESPRESSO 7.5", "settings": {"double_counting": "following", "kelvin": 600, "anion_u": true}, "in_general": "Dynamical mean-field theory solves open d shells' density–density repulsion by quantum Monte Carlo, without magnetic order, spin–orbit coupling or correlations between atoms. It starts from DFT, with a fixed U lowering anions' p levels. U is from linear response (±0.5 eV), and J 70% of the atom's. Gaps are mostly within 1 eV of measurement (Fe₂O₃'s is nearly doubled), γ within about threefold. Some Mott insulators stay metallic. Its bands are r²SCAN's, or PBEsol's if that loop fails, lets a d count run away or loses a high spin. In our tests its gaps on r²SCAN's and PBEsol's bands differed by up to about 0.8 eV, either way. On r²SCAN's its γ was lower in 9 of 10 metals, typically by 15%, and so further below measurement in 8. On r²SCAN's bands over a third of the high-spin oxides of Mn, Fe and Co didn't settle, and so got no values. On PBEsol's, the fluoride MnF₂'s gap is 2 to 4 eV too narrow. Quantum ESPRESSO gives the bands and U. TRIQS gives the orbitals and lattice sums, and w2dynamics the Monte Carlo, which TRIQS repeats. Our own scripts run the loop, fit the self-energy, and derive gaps, masses and γ."}, "notes": ["Its times may leave out other runs that it had begun."], "structure": {"cell": {"a": 5.39, "b": 12.977, "c": 8.507, "beta": 124.83}, "sites": [["Li", "4e", 0.0423, 0.0674, 0.2391], ["Li", "4e", 0.262, 0.1449, 0.0192], ["W", "4e", 0.4756, 0.0926, 0.7567], ["Te", "4e", 0.1805, 0.7041, 0.932], ["O", "4e", 0.1582, 0.0564, 0.7629], ["O", "4e", 0.1928, 0.6924, 0.7092], ["O", "4e", 0.2214, 0.2486, 0.6917], ["O", "4e", 0.3058, 0.0211, 0.1622], ["O", "4e", 0.314, 0.0928, 0.5087], ["O", "4e", 0.3299, 0.6569, 0.4678]], "relaxed_in": "r²SCAN", "starting_structure": "a measured one from the Crystallography Open Database"}, "notes_on_the_results": {"notes": ["In PBEsol without spin, the d shell of W has under 0.25 states in the nearest 1.5 eV of the filled bands or of the empty ones. That is this method's cut-off, so it finds no open shell to correlate."]}, "run_times": {"this_calculation": ["Quantum ESPRESSO, PBEsol ground state with its orbital projections (40 atoms): 1.8 min on 16 vCPUs (Intel Xeon)."]}}